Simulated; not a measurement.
{"formula": "Cs5Sb8", "space_group": "P2_1/c", "property": "Bader charges", "method": {"name": "r²SCAN+rVV10, with Bader's analysis of the density", "program": "our DFT code", "known_error": "In our tests on over 100 crystals, our DFT code's and VASP's mean charges of an element differed by 0.01 e in the median, and by about 0.3 e at most, in perchlorates, where our DFT code's match a calculation with all the electrons."}, "notes": ["Sites are numbered by element in the order of the structure's list, and are given only where an element's atoms differ by 0.05 e or more.", "A Bader charge is not an oxidation state: in a salt it's usually smaller, and in an alloy it also counts how the atoms share the space.", "Our own script averages the atoms' charges, and gives any maximum of the density on a bond between two like atoms of a non-metal or metalloid to those atoms.", "The values leave out spin–orbit coupling.", "The remaining notes are on the crystal's structure and ground state.", "Without spin–orbit coupling, a narrow gap in r²SCAN+rVV10 of a compound of Sb, Te, Hg or Tl can be too wide as well as too narrow."], "structure": {"cell": {"a": 7.236, "b": 11.417, "c": 27.764, "beta": 96.33}, "sites": [["Cs", "4e", 0.0219, 0.0704, 0.4269], ["Cs", "4e", 0.2137, 0.5342, 0.2435], ["Cs", "4e", 0.2428, 0.1007, 0.0211], ["Cs", "4e", 0.2636, 0.1922, 0.19], ["Cs", "4e", 0.4716, 0.6857, 0.6208], ["Sb", "4e", 0.0178, 0.2066, 0.8165], ["Sb", "4e", 0.029, 0.0434, 0.8911], ["Sb", "4e", 0.1936, 0.6427, 0.8366], ["Sb", "4e", 0.2554, 0.7472, 0.4759], ["Sb", "4e", 0.3061, 0.6309, 0.743], ["Sb", "4e", 0.3089, 0.6362, 0.3869], ["Sb", "4e", 0.4381, 0.0977, 0.5279], ["Sb", "4e", 0.4846, 0.0237, 0.626]], "relaxed_in": "r²SCAN+rVV10", "starting_structure": "a measured one from the Crystallography Open Database"}, "values": {"mean_charges_e": {"Cs": 0.73, "Sb": -0.45}, "charges_of_unlike_sites_e": {"Sb1": -0.57, "Sb2": -0.62, "Sb3": -0.19, "Sb4": -0.55, "Sb5": -0.62, "Sb6": -0.3, "Sb7": -0.24, "Sb8": -0.53}, "mean_basin_volumes_Å3": {"Cs": 41.4, "Sb": 45.3}}, "ground_state": {"method": "r²SCAN+rVV10", "program": "our DFT code", "energy_above_hull_meV_per_atom": 2, "magnetic_order": "none"}, "run_times": {"this_property": ["Our DFT code, r²SCAN+rVV10 single point with Bader charges (52 atoms, 16 k-points): 68 s on 16 vCPUs (AMD EPYC)."]}}